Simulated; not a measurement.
{"formula": "YCuAl", "space_group": "P-62m", "property": "surface energy and work function", "of": {"face": "(0 0 0 1)", "terminations": ["Cu2Al3, with Y3Cu at 2.00 Å beneath it as cut", "Y3Cu, with Cu2Al3 at 2.00 Å beneath it as cut"]}, "method": {"name": "r²SCAN on a slab", "program": "dft", "known_error": "In our r²SCAN tests, work functions were 0.2 eV too low on average and up to 0.7 (37 faces of 16 crystals), and five elements' mean surface energies within 21% of measurement; compounds' are untested."}, "notes": ["The surface stress is rough: in our test on one face of a metal, it went from 0.8 to 1.9 N/m with the mesh and the thickness.", "The cut breaks 21.0 Y–Al (3.18 to 3.23 Å), 14.0 Y–Cu (2.91 Å) and 7.0 Cu–Al (2.58 Å) bonds per nm², for the two new faces together.", "The slab's two sides differ, so its energy and stress are their means, and any pair of numbers is in the order of the terminations.", "The slab is bare and stoichiometric. A learned potential (PET-OMat) chose its cut and starting positions, from which r²SCAN relaxed it, with its middle held. A reconstruction may have been missed, and no other thickness was tried."], "caution": "The crystal's structure or ground state is in some doubt; see the notes after the results.", "values": {"mean_surface_energy_J_per_m2": 1.58, "work_function_eV": [4.39, 3.18], "mean_tensile_surface_stress_averaged_over_directions_N_per_m": 0.8, "outer_atoms_move_out_from_slab_middle_A": [{"Cu": -0.03, "Al": -0.05}, {"Y": -0.13, "Cu": -0.17}]}, "structure": {"cell": {"a": 7.034, "c": 3.995}, "sites": [["Y", "3f", 0.4147, 0, 0], ["Cu", "1a", 0, 0, 0], ["Cu", "2d", "1/3", "2/3", 0.5], ["Al", "3g", 0.7668, 0, 0.5]], "relaxed_in": "r²SCAN", "starting_structure": "a calculated one from the Materials Project", "slab": {"atoms": 27, "thickness_A": 12.0, "surface_cell": {"a": 7.03, "b": 7.03, "gamma": 120.0}}}, "ground_state": {"method": "r²SCAN", "program": "dft", "energy_above_hull_meV_per_atom": 0, "magnetic_order": "none"}, "notes_on_the_results": {"notes": ["The remaining notes are on the crystal's structure and ground state.", "Learned potentials relaxed some other structures of this formula and put them higher, and DFT didn't calculate them, so one may still be lower."]}, "run_times": {"this_property": ["The learned potential PET-OMat, first guess at the structure, which DFT may not use (9 atoms): 9 s on 4 vCPUs (Intel Xeon).", "The learned potential PET-OMat, screening and relaxations of candidate slabs, 3 runs (at most 112 atoms): from 38 s (1 face) to 5.0 min (11 faces) on 16 vCPUs (AMD EPYC), summing to 6.7 min.", "r²SCAN relaxation in a fixed cell, 3 runs (cell with vacuum): from 27 s (27 atoms, 36 k-points, 4 steps) to 2.3 min (27 atoms, 60 k-points, 5 steps) on 16 vCPUs (AMD EPYC), summing to 3.6 min.", "r²SCAN single point, 3 runs (cell with vacuum): from 24 s (27 atoms, 64 k-points) to 69 s (27 atoms, 112 k-points) on 16 vCPUs (AMD EPYC), summing to 2.4 min.", "r²SCAN single point, 3 runs (9 atoms): from 32 s (1,088 k-points) to 1.7 min (1,232 k-points) on 4 vCPUs (AMD EPYC), summing to 3.8 min.", "Together these used 3.6 vCPU-hours.", "These runs were for 3 cuts of its faces together."]}}